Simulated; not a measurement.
{"formula": "V2GaC", "space_group": "R3m", "property": "optical response and colour of a metal", "method": {"name": "r²SCAN", "program": "dft", "known_error": "In our tests on 21 metals, its reflectance near 633 nm missed the measured one by 4 percentage points in the median, but by 19 to 28 in copper, TiN and AuAl₂, and in an earlier test by 38 in VN."}, "notes": ["The spectrum is that of independent particles, without local fields or spin–orbit coupling. The free electrons' damping isn't calculated, but taken as 0.1 eV. The transitions between bands are smeared by 0.1 eV, and their lifetimes, which would smooth peaks and dips, are left out.", "A reflectance is a flat surface's at normal incidence, and the colour is that of its mirror reflection in daylight. They and ε are means over polarisations. The film is free-standing and has that mean ε, and the sunlight is AM1.5G. The sphere is far smaller than the wavelength, and a value for a range is a mean over photon energy. The dip is the lowest clear local minimum from 390 to 750 nm, and its place is only rough.", "The lowest plasmon is taken as the first energy at which ε₁ rises through zero with an ε₂ under 2, or under 5 if that zero is sharp. The strongest peak of energy loss can lie far higher. Over 8 eV ε₁ often grazes zero, so the plasmon can be many eV wide, and another zero could have counted. Its energy hasn't been tested against measurement."], "caution": "The crystal's structure or ground state is in some doubt; see the notes after the results.", "values": {"unscreened_plasma_energy_of_free_electrons_eV": 4.05, "least_unscreened_plasma_energy_over_polarisations_eV": 2.12, "polarisation_of_plasmon_and_onset": "across c", "lowest_plasmon_eV": 18.08, "interband_onset_eV": null, "reflectance_percent": {"450 nm": 47, "550 nm": 49, "633 nm": 48, "650 nm": 49}, "permittivity_at_633_nm": {"ε1": 4.1, "ε2": 19}, "dip_in_reflectance": {"wavelength_nm": 480, "reflectance_percent": 45}, "interband_ε2": {"0.5 eV": 37, "0.75 eV": 24, "1 eV": 21, "1.25 eV": 21, "1.5 eV": 23, "2 eV": 17, "3 eV": 17, "5 eV": 16}, "colour_CIELAB": {"L*": 75, "a*": -1, "b*": 1, "C*": 2}, "sunlight_absorbed_by_an_opaque_piece_percent": 47, "daylight_through_a_10_nm_film_percent": 24, "width_of_hyperbolic_range_eV": 0.0, "absorption_of_a_small_sphere_in_water_um2_per_um3": {"400 to 700 nm": 11, "700 to 1350 nm": 5.2}, "mean_interband_ε2_from_800_to_2500_nm": 24}, "structure": {"cell": {"a": 2.898, "c": 19.384}, "sites": [["V", "3a", 0, 0, 0], ["V", "3a", 0, 0, 0.2184], ["Ga", "3a", 0, 0, 0.4417], ["C", "3a", 0, 0, 0.6095]], "relaxed_in": "r²SCAN", "starting_structure": "a calculated one from the Alexandria database"}, "ground_state": {"method": "r²SCAN", "program": "dft", "energy_above_hull_meV_per_atom": 15, "magnetic_order": "none"}, "notes_on_the_results": {"notes": ["The free electrons' plasma energy is 4.05 eV (4.7 across c and 2.1 along c). The plasmon is given for light polarised across c, where the crystal conducts best. That polarisation's ε₁ first rises through zero at 1.18 eV, but with an ε₂ of 23 that is too damped to count as a plasmon. The lowest zero that is sharp, or has little loss, is the plasmon at 18.08 eV.", "Up to 8 eV, the mean ε₂ of the transitions between bands has local peaks of 38 at 0.5 eV, 25 at 1.7 eV and 19 at 4.7 eV. For light polarised across c, the ε₂ of the transitions between bands is already over 1 at 0.3 eV, the lowest energy that is looked at, so no onset is given. A clear window, in which it stays under 1 just above the plasmon, is looked for only where the plasmon lies under 5 eV.", "At 633 nm, by axis, ε is 5.5 + 14i across c and 1.2 + 28i along c. Depending on the polarisation, it reflects 43% across c and 58% along c, a contrast of 16 points by the unrounded values.", "Between 0.5 and 5 eV, a small sphere of it in water absorbs with its most prominent peak at 4.24 eV, where its cross-section for each volume is 26 μm² per μm³ and ε is 2.6 + 15i for the polarisation that absorbs most. By 5 eV that cross-section has risen further, to 33. The sphere's plasmon needs ε₁ near −3.5 and a small ε₂.", "From 0.36 eV to 1.17 eV, ε₁ is negative for one polarisation and positive for another, and that is the widest of several such stretches. But to count as hyperbolic it has to be larger in size than ε₂ in both, and no such range is 0.05 eV wide. Within that stretch it comes nearest at 0.68 eV, where ε is −31 + 39i across c and 19 + 22i along c.", "The remaining notes are on the crystal's structure and ground state.", "The crystal lies 15 meV per atom above another structure of this formula, one from the Materials Project in space group P6_3/mmc."]}, "run_times": {"this_property": ["r²SCAN single point with independent-particle optics (4 atoms, 1,350 k-points, 26 empty bands): 26 min on 4 vCPUs (AMD EPYC)."]}}